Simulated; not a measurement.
{"step": "MoCl4* + H* → MoCl3* + HCl*", "covered_by": "H*, 20 in the cell, or 14.8 a nm²", "face": "Mo₃Si(110)", "about": "Part of a network of reactions for the thermal atomic layer deposition of Mo3Si on itself. The slab was cut from the crystal at rev-vdW-DF2's lattice (a = 4.891 Å), and is 6.7 Å thick, with its lowest 44% of atoms held and Si outermost. In rev-vdW-DF2 it had the lowest surface energy of 15 endings of 5 low-index faces that aren't polar, each in its smallest cell, at chemical potentials midway between those of the film's equilibria with its two neighbouring solids. In rev-vdW-DF2's tests of this slab with Cl, CO and an adatom, a finer k-mesh than the energies' moved an energy of adsorption by up to 0.008 eV (0.5%), a wider cell (where the site was the same) by 0.005 eV (0.3%), and more held layers by 0.05 eV (3.1%), where the percentages are of those energies' mean size.", "method": "Plane-wave PAW DFT in our DFT code. rev-vdW-DF2 made the structures and vibrations, from starts that learned potentials proposed, and r²SCAN+rVV10, optB88-vdW and RPBE are single points on those structures. optB88-vdW is close kin to rev-vdW-DF2, so their agreement shows little. RPBE has no dispersion, so it binds large fragments too weakly, to the slab and to each other. A star marks what is adsorbed. Energies are electronic, with no zero-point energy unless they say so. PET-MAD ran with D3 dispersion. The slab is Mo48Si24, with its lowest 32 atoms held, in a cell of 1.35 nm² by 25 Å, with a dipole correction. Its k-mesh is 2×2 shifted for structures and 3×3 shifted for energies, which are extrapolated from a Gaussian smearing of 0.2 eV. Each energy had a search for lower electronic states. rev-vdW-DF2's also tested for a magnet, and the other methods have spin only where it found one. In a bond or a structure the slab's atoms are marked (s) and the layer's (l), and z is from the slab's highest atom under the layer alone. Atoms count as bonded within 1.22 times the sum of their covalent radii plus 0.1 Å, and hollows of different stacking aren't told apart. Wavenumbers are with the slab held still, so by the reduced mass the stretch of a bond to one of its atoms is too low, by up to about half where that atom is much the lighter. The layer is held still too, so the stretch of a heavy atom's bond to one of its light atoms can be several times too low. The layer's copies are spectators, and whatever the equation names is added to them. Every structure has that same count, which stay whole on the slab but are arranged anew, and its energy is taken against the layer alone, as its own search arranged it, which needn't be the lowest way. What is added can squeeze the spectators into the rest of a small cell, which can cost more than on a wide face at this coverage. Only a metal atom that is added, bare or in a complex, may bond to spectators, and not if one of its ligands is their like. Any other bond to one counts as another species, and so as another step. Whether such a layer would form, or last at a process's temperature, isn't tested here. Each reactant and product is at its lowest found, in a cell of its own with the whole layer. But MoCl4* was sought by landing the free molecule, so a lower form may lie behind a barrier. A path may pass through such a form, and the values still count from the given one.", "the_layer_alone_in_rev-vdW-DF2": {"copies_by_their_bonds": {"H to 1 Mo": 8, "H to 3 Mo": 7, "H to 1 Si": 4, "H to 1 Mo and 1 Si": 1}}, "search": "The learned potential PET-MAD began 18 scans and 40 guesses with the bonds half made, tried tops in 96 further arrangements of the spectators, and refined the lowest. DFT tried 1 of its lowest paths, and a lower one may exist. Moves between sites, of the spectators too, are taken to be faster than the step.", "known_errors": ["Against 15 barriers of small molecules on Ru, Rh, Ir and NiAl, derived from measurements (three are those of functionals that match molecular beams, one of them RPBE), the mean absolute error was 0.41 eV (46% of the mean size) in rev-vdW-DF2, 0.50 (55%) in r²SCAN+rVV10, 0.35 (39%) in optB88-vdW and 0.16 (18%) in RPBE. On average rev-vdW-DF2 put the 7 from the gas 0.56 eV (77%) too low, the 5 splittings on the surface 0.29 eV (31%) too low and the 3 recombinations 0.28 eV (22%) too high. In rev-vdW-DF2, 29 differences between them of over 0.2 eV (0.87 on average) were 58% off, and 86% had the right sign. So rev-vdW-DF2 missed our pass mark (0.2 eV and 25%, with differences under 50% off and 85% right in sign). RPBE met it. Trends between faces are barely tested. No measured case had a halogen, a precursor or a large ligand, or was on Mo or a silicide.", "In all 26 whole reactions that were checked against tabulated enthalpies (of metal halides, carbonyls and RuO₄), all four methods put the way from the gaseous precursor to the film too far uphill, by a mean 1.6 to 1.9 eV a molecule (47% to 57% of the mean size). Their spread doesn't show this error, and how it's shared among the steps is unknown.", "That check is of clean faces. Among spectators only two values were checked, water's binding among O on Ru and CO's barrier to burning among O on Rh (with 0.44 of a layer, against the measured 0.5), and the mean absolute error was 0.18 eV (20% of the mean size) in rev-vdW-DF2, 0.33 (37%) in r²SCAN+rVV10, 0.18 (21%) in optB88-vdW and 0.27 (30%) in RPBE. These are too few for a pass.", "A lower arrangement may exist. A fragment that is no step's reactant has seldom had such a start.", "Of 161 random states and tops on covered faces, a search twice as long from another seed found one lower by over 0.1 eV for 29 (18%), by 1.12 eV at most, and only a higher one for 25. It found one for 1 of the 2 that had none.", "In 14 random cases with no spin in the narrower cells, VASP's r²SCAN+rVV10 gave the saddles' heights over their two ends within 0.008 eV of this program's on average (1.0% of their mean size), and 0.04 eV at worst."], "outcome": "On the lowest proposed path DFT couldn't converge this step's saddle, so the barrier is only an estimate, which may be too high or too low. The top is no stationary point: DFT relaxed it with its reacting coordinates held where PET-MAD's path was highest, and with springs on any other bond within the adsorbate that was about to part. ", "top_above_the_reactants_eV": {"clean": {"rev-vdW-DF2": 0.93, "r²SCAN+rVV10": 0.98, "optB88-vdW": 0.99, "RPBE": 0.96}}, "in_rev-vdW-DF2": {"apart": {"MoCl4*": "Mo to 3 Mo and 1 Si; Cl to 1 Mo (×3)", "H*": "H to 1 Si"}, "at_the_top": {"bonds_to_the_slab_Å": {"Mo1–Si(s)": [2.45], "Mo1–Mo(s)": [2.76, 3.33], "Cl3–Si(s)": [2.46], "Cl3–Mo(s)": [2.65]}, "own_bonds_Å": {"Mo1–Cl2": 2.32, "Mo1–Cl3": 2.49, "Mo1–Cl4": 2.37, "Mo1–Cl5": 2.52, "Cl5–H6": 1.41}, "bader_charge_e": -0.33, "bader_charges_e": {"Mo1": 1.23, "Cl2": -0.46, "Cl3": -0.55, "Cl4": -0.49, "Cl5": -0.31, "H6": 0.25}, "work_function_eV": {"the_layer_alone": 5.22, "with_it": 5.42}, "wavenumbers_cm-1": "27i 46 53 74 88 112 122 147 148 177 182 206 236 315 344 461 697 1389", "to_the_nearest_spectators_Å": ["Mo1–H(l) 1.87", "H6–H(l) 2.53", "Cl4–H(l) 2.58"]}}, "doubts": ["Some of these results are doubtful; see the notes after them."], "notes_on_the_results": {"doubts": ["In rev-vdW-DF2 1 of 5 starts of MoCl4* didn't stay as they were. The lowest of those became MoCl3* + Cl*, 0.47 eV above the given state, which may be short-lived.", "On PET-MAD 41 of 112 starts of MoCl4* on the clean face broke up, so it may split as it lands. Its state is only the lowest that stayed whole.", "On the clean face, past the top the new bond has formed, but the products are still joined. DFT didn't follow the rest of the way, so the barrier may be too low."]}, "run_times": ["a search for a fragment's layers with the learned potential PET-MAD (104 atoms): 1,509 s on 16 vCPUs (AMD EPYC).", "anneals by molecular dynamics, and relaxations with a learned potential, and not DFT (92 atoms): 93 s on one shared H100.", "relaxations with a learned potential, and not DFT (92 atoms): 1 s on one shared H100.", "rev-vdW-DF2 relaxation of a slab in our DFT code, 5 runs (92 atoms): 101 to 196 s each on 16 vCPUs (AMD EPYC, Intel Xeon).", "rev-vdW-DF2 single point on a slab in our DFT code, with a search for lower electronic states, 4 runs (92 to 98 atoms): 45 to 666 s each on 16 vCPUs (AMD EPYC, Intel Xeon).", "a search for a fragment's poses with the learned potential PET-MAD (77 atoms): 916 s on 16 vCPUs (AMD EPYC).", "a search for a step's saddles with the learned potential PET-MAD, 2 runs (78 to 98 atoms): 1,917 to 2,848 s each on 16 vCPUs (AMD EPYC, Intel Xeon).", "a search for a fragment's poses among spectators with the learned potential PET-MAD (97 atoms): 1,831 s on 16 vCPUs (Intel Xeon).", "rev-vdW-DF2 search for a saddle and its ends in our DFT code, with the learned potential PET-MAD choosing the steps (98 atoms): 2,057 s on 16 vCPUs (Intel Xeon).", "r²SCAN+rVV10 single point on a slab in our DFT code, with a search for lower electronic states, 2 runs (92 to 98 atoms): 242 to 319 s each on 16 vCPUs (Intel Xeon).", "optB88-vdW single point on a slab in our DFT code, with a search for lower electronic states, 2 runs (92 to 98 atoms): 59 to 90 s each on 16 vCPUs (AMD EPYC, Intel Xeon).", "RPBE single point on a slab in our DFT code, with a search for lower electronic states, 2 runs (92 to 98 atoms): 49 to 74 s each on 16 vCPUs (AMD EPYC, Intel Xeon).", "rev-vdW-DF2 force constants of an adsorbate by finite differences in our DFT code (98 atoms): 722 s on 16 vCPUs (Intel Xeon)."]}